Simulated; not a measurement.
{"formula": "Rb3CdF6", "space_group": "P2_1/c", "property": "band gap", "method": {"name": "HSE06, without phonons or spin–orbit coupling", "program": "dft", "known_error": "We have no test on such magnets, and in our tests on 44 magnetic insulators of 3d metals HSE06 missed the measured gap by 0.7 eV on average."}, "notes": ["The least direct gap is taken within one spin.", "HSE06's band edges were sought on its k-mesh, at points where the ground state's bands lie at or near their edges, and where its own levels pointed to a narrower gap. So a place that symmetry doesn't fix is usually taken from those bands, and is only rough.", "Coordinates of k are in the reciprocal axes of the conventional cell.", "The remaining notes are on the crystal's structure and ground state.", "Without a U, r²SCAN can turn an insulating oxide or halide with moments into a metal.", "r²SCAN can give a metal moments that are too large, or that the real one lacks, and can choose the wrong order."], "caution": "The crystal's structure or ground state is in some doubt; see the notes after the results.", "structure": {"cell": {"a": 6.467, "b": 6.742, "c": 11.256, "beta": 125.13}, "sites": [["Rb", "2a", 0, 0, 0], ["Rb", "4e", 0.2322, 0.053, 0.7491], ["Cd", "2d", 0.5, 0, 0.5], ["F", "4e", 0.1909, 0.1783, 0.4561], ["F", "4e", 0.2655, 0.739, 0.4384], ["F", "4e", 0.3797, 0.0438, 0.2816]], "relaxed_in": "r²SCAN", "starting_structure": "a calculated one from the Alexandria database"}, "values": {"band_gap_eV": 0.42, "gap_type": "indirect", "valence_top_at": "zone-boundary point k = (0.5, 0, −1)", "conduction_bottom_at": "Γ", "least_direct_gap_eV": 0.52, "least_direct_gap_at": "near k = (0.27, 0.25, −0.28)", "sizes_of_the_largest_moments_within_atomic_spheres_μB": {"Cd": 0.23, "F": 0.22}}, "ground_state": {"method": "r²SCAN", "program": "dft", "energy_above_hull_meV_per_atom": 28, "band_gap_eV": 0.0, "magnetic_order": "ferromagnetic", "kind_of_order_is_decided_in_this_method": false}, "notes_on_the_results": {"notes": ["Both edges belong to the minority spin.", "The remaining notes are on the crystal's structure and ground state.", "The magnetic order is undecided, since the lowest states are too close to rank with confidence."]}, "run_times": {"this_property": ["HSE06 single point with band energies, 2 runs (20 atoms, 40 k-points, spin-polarised): 75 s (bands at 8 k-points) and 88 s (bands at 14 k-points) on 32 vCPUs (Intel Xeon)."]}}